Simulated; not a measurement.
{"material": "amorphous SiO₂/largely crystalline HfO₂ with an oxide layer of 75% Ga and 25% Pr", "family": "dipole layers between amorphous silica and largely crystalline hafnia", "design": {"dopant": "Ga", "codopant": "Pr", "share": 25}, "added_cations_1e14_per_cm2": {"Ga": 5.44, "Pr": 1.81}, "method": "Learned potentials made this structure. NEP89 quenched the two films, and PET-MAD relaxed them, and then, with every mass set to 25 u, melted the middle of the stack at 5000 K, held it at 3200 K for 4.5 ps, cooled it to 1400 K in 9 ps and then to 100 K, and relaxed it. r²SCAN in our DFT code at 500 eV (PAW, Γ point, dipole correction) then relaxed it for up to 12 steps, towards 0.12 eV/Å. Atoms tagged 0 stayed where the potentials put them, and those tagged 2 moved as one body. The undoped stacks' and crystalline oxides' values were calculated beforehand in our DFT code, with the same PAW files. A threshold shift is the vacuum step of a blank, which is the same stack with a layer of HfO₂, less this stack's. The learned potential is poor for open 4f shells, so it melted La in place of Pr, and only the DFT relaxation tells the two apart. There Pr is trivalent, with its 4f electrons held in the core, so their levels are left out of the gap.", "check_against_measurements": "This method missed its check: for six elements, differences between mean shifts were 0.32 V off, where 0.25 was allowed and predicting no change gives 0.44. That supports a large change's direction, and not its size. The other quantities are unchecked. No measured shift was compared for Ga. No measured shift was compared for Pr.", "limits": "There is no silicon channel, gate metal or fixed charge, and the layer was put at the interface by hand. The potentials have no explicit long-range electrostatics. PET-MAD's energies favour large dipoles more than r²SCAN's do, so it probably exaggerates differences between layers. The slab's free faces can set its gap. The melt's height is fixed by an assumed volume for each oxide, which the added thickness mostly repeats.", "note": "This is one small glass. Its step scatters from glass to glass by 0.6 to 1.2 V, depending on the layer, so only the mean of many is a prediction. A state's shares are as our DFT code divides it among the atoms, and another division would give other shares.", "caution": "Some of these results are doubtful; see the notes after them.", "zero_of_the_shifts": "The blank only adds HfO₂ to HfO₂, which should shift nothing, yet its vacuum step lies 0.26 ± 0.05 V from that of the stack with no layer, for an unknown cause. So the zero of these shifts is unsure by about that much, and those from the blank were mostly more negative than the measured ones. This layer's mean shift is negative from the blank and positive from the stack with no layer, so the calculation doesn't show which way it moves a threshold.", "threshold_shift_of_all_cells_V": {"mean": -0.034, "standard_error": 0.068, "cells": 127, "mean_from_the_stack_with_no_layer": 0.227}, "r2SCAN": {"vacuum_step_hafnia_less_silica_eV": -1.072, "slab_gap_eV": 4.145, "highest_filled_state_shares": {"O": 0.95, "Si": 0.0, "Hf": 0.05, "Ga": 0.0, "Pr": 0.0}, "lowest_empty_state_shares": {"O": 0.43, "Si": 0.0, "Hf": 0.55, "Ga": 0.01, "Pr": 0.0}, "threshold_shift_V": -0.568, "largest_force_left_eV_per_angstrom": 0.237, "dopants": {"Ga": {"effective_coordination_number": 4.12, "oxygen_bond_angstrom": 1.861, "share_of_its_oxygens_on_Si": 0.15, "share_of_its_oxygens_on_Hf": 0.8}, "Pr": {"effective_coordination_number": 5.48, "oxygen_bond_angstrom": 2.418, "share_of_its_oxygens_on_Si": 0.33, "share_of_its_oxygens_on_Hf": 0.58}}, "Si_O_Si_bridges": 42, "oxygens_on_one_Si": 12, "O_O_bonds": 0}, "HSE06_on_that_structure": {"vacuum_step_hafnia_less_silica_eV": -1.178, "slab_gap_eV": 5.197}, "structure_from_the_learned_potentials": {"cell_angstrom": [10.5, 10.5, 29.0], "elements": "O O Si O Si O Si O O O O Si O Si O O Si O O O O O O Si O O O O Si O O O Si Si Si O O Si O O Si O Si O O Si Si O O Si O Si Si O Si Si O O O O O O O O O O O Si O O Si Si O O Hf Hf O O O Hf Hf O O O O Hf Hf O Hf O Hf Hf O O O O O O O Hf Hf O O O O O O O O O Hf Hf O O O Hf Hf O O Hf O Hf O O O O Hf O Hf Hf O Hf Hf O O O O O Hf O Hf O O O Ga Ga O O O O O O O Ga Ga O Ga Ga O Pr Pr O O O", "tags": "00001100111011010101000000110000100001011011001110101111010001100100101011122122111212212221211121221111211112211212122221222111222112221212122111111111111111111111", "positions_angstrom": [[2.664, 7.051, 7.574], [5.564, 3.476, 8.046], [6.219, 0.589, 7.076], [2.446, 10.055, 8.986], [4.549, 4.252, 11.988], [6.231, 0.084, 10.745], [6.163, 3.412, 6.545], [1.375, 8.033, 5.541], [8.648, 0.455, 10.208], [6.626, 6.674, 10.095], [9.954, 7.627, 12.358], [8.824, 4.387, 7.363], [5.047, 5.798, 11.919], [7.208, 3.004, 12.168], [7.292, 1.156, 8.188], [0.332, 5.419, 11.191], [5.41, 6.345, 6.052], [4.026, 7.139, 9.904], [6.736, 7.254, 5.742], [0.513, 10.462, 10.24], [0.376, 8.959, 7.793], [8.032, 5.595, 8.043], [9.531, 3.603, 8.603], [0.558, 3.048, 8.625], [3.46, 4.846, 8.624], [6.916, 9.828, 6.341], [5.754, 3.469, 12.753], [7.086, 2.546, 10.588], [0.179, 8.973, 6.194], [4.008, 6.889, 5.358], [3.392, 2.081, 8.646], [5.607, 4.732, 5.728], [0.439, 3.802, 11.394], [7.649, 8.38, 6.533], [3.836, 6.4, 8.501], [9.908, 4.815, 6.223], [5.872, 1.86, 6.079], [9.937, 0.787, 11.057], [5.21, 6.528, 7.65], [1.036, 7.928, 10.161], [3.012, 2.543, 16.497], [7.77, 8.082, 8.143], [5.291, 7.038, 10.927], [9.177, 6.927, 9.958], [9.162, 8.438, 5.896], [3.307, 0.58, 8.023], [7.858, 6.801, 9.086], [9.933, 2.432, 11.366], [7.77, 1.805, 13.11], [0.934, 4.253, 6.117], [3.244, 4.28, 12.927], [4.21, 3.451, 8.909], [7.209, 1.077, 9.883], [5.371, 10.388, 13.376], [1.055, 9.297, 9.246], [6.222, 9.719, 12.188], [0.987, 2.714, 5.496], [4.417, 3.544, 10.533], [1.383, 4.032, 7.646], [1.86, 5.415, 5.484], [4.829, 0.07, 7.772], [1.261, 3.269, 10.081], [10.048, 0.339, 12.601], [2.594, 0.757, 6.568], [7.766, 3.491, 6.564], [0.558, 6.186, 14.448], [0.278, 0.039, 5.688], [2.464, 6.873, 5.954], [5.381, 8.372, 11.772], [0.528, 1.597, 7.877], [10.427, 7.007, 10.938], [1.073, 1.298, 6.347], [10.183, 9.123, 14.87], [2.764, 1.053, 15.874], [7.316, 8.842, 19.887], [2.477, 8.662, 23.222], [1.006, 8.665, 21.828], [1.898, 3.584, 15.93], [8.977, 8.673, 21.621], [2.479, 1.66, 23.221], [9.08, 1.691, 19.298], [10.499, 0.054, 20.042], [0.107, 2.864, 19.924], [1.331, 10.413, 23.642], [6.748, 3.971, 16.961], [2.478, 5.158, 23.219], [10.395, 3.411, 22.106], [6.523, 6.485, 15.416], [7.732, 5.163, 23.206], [3.776, 6.911, 23.592], [5.141, 6.912, 22.116], [1.753, 1.626, 19.407], [3.775, 10.411, 23.597], [2.303, 8.922, 15.533], [8.983, 3.817, 14.984], [4.233, 8.364, 17.34], [8.978, 1.662, 21.624], [2.005, 4.591, 19.17], [1.01, 5.161, 21.823], [5.139, 10.412, 22.118], [3.772, 5.371, 19.559], [10.443, 1.302, 15.046], [8.158, 10.301, 18.905], [3.243, 2.346, 18.131], [3.723, 8.666, 21.636], [7.06, 9.398, 16.117], [4.998, 7.025, 20.044], [7.236, 7.66, 18.426], [2.429, 7.398, 19.346], [6.253, 8.663, 21.822], [5.142, 3.411, 22.115], [0.47, 5.594, 18.557], [8.638, 1.715, 17.208], [6.255, 1.66, 21.829], [10.335, 7.072, 19.845], [10.396, 6.912, 22.104], [0.858, 8.798, 19.325], [9.028, 6.915, 23.574], [6.585, 10.41, 23.64], [7.73, 8.664, 23.207], [8.981, 5.164, 21.621], [9.595, 2.364, 13.694], [1.331, 3.412, 23.642], [9.026, 10.415, 23.584], [3.727, 1.659, 21.635], [4.85, 3.676, 19.915], [1.982, 4.826, 14.394], [9.603, 4.436, 17.886], [7.733, 1.661, 23.212], [10.393, 10.415, 22.109], [3.775, 3.408, 23.591], [0.946, 10.493, 16.1], [5.662, 2.803, 18.251], [6.255, 5.163, 21.821], [6.586, 3.416, 23.637], [1.334, 6.91, 23.637], [4.564, 5.409, 17.742], [9.026, 3.414, 23.577], [5.224, 5.087, 15.993], [3.727, 5.158, 21.635], [4.017, 8.701, 19.311], [1.009, 1.663, 21.827], [6.587, 6.914, 23.635], [0.771, 1.214, 17.822], [7.418, 0.306, 17.207], [8.553, 3.543, 16.733], [5.716, 1.002, 17.316], [4.46, 3.152, 16.037], [3.482, 6.024, 15.263], [7.29, 2.501, 19.318], [2.516, 10.135, 19.416], [0.701, 3.654, 13.012], [8.279, 4.218, 12.385], [7.44, 7.649, 16.601], [0.176, 7.564, 15.784], [1.318, 6.592, 16.998], [9.41, 9.227, 13.209], [2.925, 7.421, 16.422], [9.016, 6.865, 16.119], [4.693, 10.095, 15.466], [8.634, 5.919, 13.904], [0.32, 9.022, 17.46], [5.574, 9.901, 19.89], [7.664, 9.161, 12.722]]}, "structure_after_r2SCAN": {"cell_angstrom": [10.5, 10.5, 29.0], "elements": "O O Si O Si O Si O O O O Si O Si O O Si O O O O O O Si O O O O Si O O O Si Si Si O O Si O O Si O Si O O Si Si O O Si O Si Si O Si Si O O O O O O O O O O O Si O O Si Si O O Hf Hf O O O Hf Hf O O O O Hf Hf O Hf O Hf Hf O O O O O O O Hf Hf O O O O O O O O O Hf Hf O O O Hf Hf O O Hf O Hf O O O O Hf O Hf Hf O Hf Hf O O O O O Hf O Hf O O O Ga Ga O O O O O O O Ga Ga O Ga Ga O Pr Pr O O O", "tags": "00001100111011010101000000110000100001011011001110101111010001100100101011122122111212212221211121221111211112211212122221222111222112221212122111111111111111111111", "positions_angstrom": [[2.664, 7.051, 7.574], [5.564, 3.476, 8.046], [6.219, 0.589, 7.076], [2.446, 10.055, 8.986], [4.629, 4.194, 11.97], [6.248, 0.013, 10.683], [6.163, 3.412, 6.545], [1.375, 8.033, 5.541], [8.662, 0.372, 10.113], [6.649, 6.673, 10.107], [10.005, 7.503, 12.291], [8.824, 4.387, 7.363], [4.99, 5.768, 11.876], [7.328, 2.982, 12.119], [7.292, 1.156, 8.188], [0.36, 5.336, 11.112], [5.41, 6.345, 6.052], [4.036, 7.155, 9.885], [6.736, 7.254, 5.742], [0.515, 10.279, 10.255], [0.376, 8.959, 7.793], [8.032, 5.595, 8.043], [9.531, 3.603, 8.603], [0.558, 3.048, 8.625], [3.46, 4.846, 8.624], [6.916, 9.828, 6.341], [5.914, 3.544, 12.754], [7.112, 2.481, 10.571], [0.179, 8.973, 6.194], [4.008, 6.889, 5.358], [3.392, 2.081, 8.646], [5.607, 4.732, 5.728], [0.43, 3.724, 11.33], [7.649, 8.38, 6.533], [3.836, 6.4, 8.501], [9.908, 4.815, 6.223], [5.872, 1.86, 6.079], [9.936, 0.648, 10.986], [5.21, 6.528, 7.65], [1.129, 7.8, 10.09], [3.101, 2.223, 16.301], [7.77, 8.082, 8.143], [5.287, 7.015, 10.914], [9.228, 6.912, 9.895], [9.162, 8.438, 5.896], [3.307, 0.58, 8.023], [7.872, 6.799, 9.084], [10.008, 2.281, 11.286], [7.871, 1.801, 13.079], [0.934, 4.253, 6.117], [3.358, 4.085, 12.934], [4.21, 3.451, 8.909], [7.224, 1.025, 9.857], [5.479, 10.367, 13.327], [1.108, 9.201, 9.226], [6.257, 9.661, 12.128], [0.987, 2.714, 5.496], [4.482, 3.497, 10.52], [1.383, 4.032, 7.646], [1.86, 5.415, 5.484], [4.829, 0.07, 7.772], [1.298, 3.223, 10.048], [10.006, 0.186, 12.523], [2.594, 0.757, 6.568], [7.766, 3.491, 6.564], [0.704, 6.05, 14.295], [0.278, 0.039, 5.688], [2.464, 6.873, 5.954], [5.358, 8.338, 11.77], [0.528, 1.597, 7.877], [10.485, 6.918, 10.864], [1.073, 1.298, 6.347], [10.206, 8.897, 14.775], [2.847, 0.727, 15.7], [7.558, 8.556, 19.643], [2.667, 8.218, 22.934], [1.196, 8.221, 21.54], [1.972, 3.3, 15.837], [9.167, 8.229, 21.333], [2.669, 1.216, 22.933], [9.357, 1.421, 18.854], [10.735, -0.372, 19.767], [0.371, 2.477, 19.718], [1.521, 9.97, 23.354], [6.922, 3.497, 16.447], [2.668, 4.714, 22.931], [10.585, 2.968, 21.818], [6.721, 6.1, 15.177], [7.922, 4.72, 22.918], [3.966, 6.467, 23.304], [5.331, 6.469, 21.828], [1.95, 1.164, 19.232], [3.965, 9.968, 23.309], [2.406, 8.608, 15.415], [9.32, 3.653, 14.813], [4.476, 7.948, 17.071], [9.168, 1.219, 21.336], [2.201, 4.261, 18.884], [1.2, 4.717, 21.535], [5.329, 9.968, 21.831], [4.007, 4.907, 19.275], [10.746, 1.088, 14.812], [8.341, 10.031, 18.64], [3.359, 1.983, 17.919], [3.913, 8.222, 21.348], [7.134, 9.02, 15.906], [5.162, 6.561, 19.755], [7.389, 7.329, 18.247], [2.66, 7.024, 19.018], [6.443, 8.22, 21.535], [5.332, 2.968, 21.828], [0.587, 5.084, 18.274], [8.827, 1.269, 16.752], [6.445, 1.217, 21.541], [10.56, 6.598, 19.559], [10.586, 6.469, 21.817], [1.074, 8.348, 19.097], [9.218, 6.472, 23.286], [6.775, 9.967, 23.353], [7.92, 8.22, 22.92], [9.171, 4.721, 21.333], [9.791, 2.153, 13.56], [1.521, 2.969, 23.355], [9.216, 9.972, 23.296], [3.917, 1.216, 21.347], [5.049, 3.206, 19.684], [2.052, 4.614, 14.356], [9.741, 3.742, 17.783], [7.923, 1.218, 22.924], [10.583, 9.972, 21.821], [3.965, 2.964, 23.304], [1.038, 10.21, 15.926], [5.826, 2.514, 17.929], [6.445, 4.72, 21.534], [6.776, 2.972, 23.349], [1.524, 6.466, 23.349], [4.936, 4.706, 17.514], [9.216, 2.97, 23.289], [5.406, 4.641, 15.63], [3.917, 4.715, 21.348], [4.247, 8.277, 19.044], [1.199, 1.22, 21.539], [6.777, 6.471, 23.348], [0.835, 0.88, 17.651], [7.544, -0.042, 16.945], [8.708, 3.131, 16.431], [5.848, 0.671, 17.062], [4.527, 2.762, 15.728], [3.639, 5.697, 15.175], [7.54, 2.216, 18.862], [2.737, 9.714, 19.115], [0.795, 3.533, 12.903], [8.442, 4.165, 12.176], [7.536, 7.289, 16.414], [0.288, 7.345, 15.714], [1.443, 6.17, 16.786], [9.415, 9.07, 13.135], [3.039, 7.097, 16.27], [9.175, 6.535, 16.078], [4.761, 9.822, 15.353], [8.86, 5.74, 13.8], [0.461, 8.635, 17.263], [5.766, 9.518, 19.647], [7.698, 9.046, 12.575]]}, "notes_on_the_results": {"known_limit": "Where our DFT code holds a lanthanide's 4f shell in the core, it uses pslibrary's PAW files with an added f projector. That projector was set by agreement with VASP, so a repeat in VASP isn't wholly independent. "}, "run_times": ["melt and quench of 2 cells with the learned potential PET-MAD, 64 runs (164 atoms): 2,189 to 5,315 s each on 4 vCPUs (AMD EPYC, Intel Xeon).", "r²SCAN relaxation in our DFT code, 127 runs (164 atoms): 112 to 1,288 s each on 16 vCPUs (AMD EPYC, Intel Xeon).", "HSE06 single point in our DFT code, 4 runs (164 atoms): 423 to 804 s each on 16 vCPUs (AMD EPYC, Intel Xeon).", "r²SCAN relaxation in our DFT code (164 atoms): 599 s on 16 vCPUs (AMD EPYC)."]}